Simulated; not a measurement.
{"material": "amorphous Hf₅₃Sr₃₀Sc₁₇ oxide", "nominal_atomic_percent": {"Hf": 20.27, "O": 61.76, "Sc": 6.5, "Sr": 11.47}, "how_its_cells_were_made": "The learned potential PET-MAD-S 1.6 cooled 6 melts of about 99 atoms (starting temperature 4200 to 4400 K) at 93 to 97 K/ps, with its pressure corrected to DFT's, to 45% of their starting temperature, and then to 300 K in a few ps. VASP, in r²SCAN+rVV10 without spin, then relaxed each glass's atoms and volume at 0 K. Springs kept the hot anions from pairing. So fast a quench leaves more disorder than a real glass has, and the composition may really crystallise or unmix.", "cell": "Number 3 of 6. One cell's values scatter about the glass's.", "atoms_in_the_cell": {"Hf": 20, "O": 63, "Sc": 8, "Sr": 11}, "structure": {"method": "A learned potential's quench, last relaxed in r²SCAN+rVV10 by our DFT code.", "cubic_cell_side_angstrom": 11.245, "positions_angstrom": {"Hf": [[9.79, 2.45, 8.83], [1.2, 1.07, 10.67], [0.33, 3.75, 4.6], [5.74, 4.34, 4.02], [0.44, 9.88, 5.48], [1.78, 2.06, 7.4], [10.33, 5.12, 7.44], [2.26, 3.78, 1.99], [7.37, 4.71, 9.24], [9.56, 6.85, 4.49], [4.9, 7.35, 4.26], [7.89, 9.92, 11.17], [3.24, 2.2, 4.6], [10.87, 10.34, 8.6], [10.09, 1.2, 5.87], [7.71, 10.74, 7.55], [3.58, 3.46, 9.91], [8.41, 3.33, 3.02], [1.35, 7.7, 8.74], [7.01, 7.26, 6.49]], "O": [[7.8, 7.87, 4.67], [10.23, 10.96, 4.39], [6.49, 6.34, 8.35], [5.94, 5.81, 5.45], [3.37, 1.23, 6.43], [1.94, 3.16, 0.09], [8.69, 1.38, 7.38], [8.1, 2.79, 10.09], [2.24, 8.55, 1.43], [6.14, 0.38, 8.52], [8.67, 5.28, 3.54], [1.55, 2.4, 3.38], [0.99, 6.9, 10.59], [1.56, 0.36, 1.24], [8.58, 3.95, 7.76], [10.99, 3.96, 9.06], [7.15, 9.23, 1.71], [4.88, 2.61, 11.21], [5.64, 6.1, 2.83], [5.67, 3.47, 8.82], [8.07, 1.35, 2.5], [1.21, 9.45, 7.42], [5.28, 8.26, 6.05], [4.82, 7.21, 0.61], [6.04, 9.03, 10.41], [4.27, 10.67, 0.88], [6.68, 5.59, 10.96], [3.92, 0.61, 3.61], [9.9, 10.47, 6.81], [10.0, 2.52, 4.26], [6.59, 3.84, 2.11], [11.05, 8.09, 5.11], [2.75, 1.39, 9.35], [6.89, 11.07, 5.78], [10.87, 3.01, 6.73], [9.61, 3.26, 1.42], [9.46, 10.79, 0.93], [3.34, 7.91, 9.42], [3.98, 5.34, 10.33], [9.18, 5.77, 9.47], [1.02, 10.36, 10.12], [8.95, 10.54, 9.36], [2.64, 3.69, 8.19], [10.78, 5.37, 5.4], [3.02, 5.53, 1.55], [1.87, 9.83, 4.12], [4.57, 9.05, 3.25], [0.2, 1.11, 8.48], [7.03, 0.57, 0.05], [10.12, 7.47, 2.65], [8.79, 8.13, 10.97], [0.8, 0.8, 5.92], [4.04, 3.41, 2.92], [0.94, 6.17, 7.67], [10.68, 8.36, 9.01], [7.13, 3.1, 4.62], [1.95, 3.46, 5.71], [8.99, 6.62, 6.85], [10.55, 1.71, 10.72], [3.23, 6.53, 4.65], [0.76, 4.79, 2.88], [4.59, 3.45, 5.42], [7.55, 8.76, 7.78]], "Sc": [[5.25, 9.02, 1.29], [5.34, 7.15, 9.91], [2.8, 7.03, 0.22], [8.78, 1.55, 0.57], [2.83, 10.38, 2.34], [8.84, 7.65, 9.02], [5.17, 5.11, 1.02], [6.28, 1.82, 9.94]], "Sr": [[3.45, 5.31, 6.7], [10.92, 0.96, 2.54], [4.37, 10.41, 5.5], [8.03, 10.24, 3.71], [6.33, 2.3, 6.68], [4.01, 10.41, 9.68], [5.56, 1.39, 1.95], [7.92, 6.8, 1.66], [1.39, 7.25, 3.37], [11.07, 8.86, 0.61], [10.85, 4.86, 11.22]]}}, "density": {"method": "The volume that VASP's r²SCAN+rVV10 gave after the learned potential's quench.", "known_error": "It was 4% from the measured density (root mean square) in 45 oxide glasses and dense films.", "g_per_cm3": 6.89}, "thermal_conductivity": {"method": "Calculated by the harmonic theory of Allen and Feldman, in r²SCAN+rVV10 without spin, by our plane-wave PAW DFT code. That relaxed the cell's atoms again at its volume, to 0.003 eV/Å, and found its force constants by perturbation theory, at 500 eV and Γ. They were interpolated to 4×4×4 wavevectors, with the long-ranged forces of the Born charges. A mode's diffusivity sums its couplings to the others by the heat flux, and we gave that sum's delta function a Gaussian's standard deviation of 0.99 meV, which is four spacings of the lower half of the modes. The modes have Bose–Einstein statistics, and the structure is frozen at every temperature. Anharmonicity, the long free paths of sound waves, any electrons' heat and a film's interfaces are left out.", "known_error": "It usually reads low, and it failed its check on films. For about 55 bulk oxide glasses at room temperature, it gave a median 0.8 of the measured value, and 0.65 to 1.1 for eight in ten. About a quarter of those were measured as diffusivities, which we multiplied by our own heat capacities. For 19 oxide and nitride films the median was 0.8 too, but that range was 0.5 to 1.6, and it predicted the changes between one laboratory's films no better than assuming none. In–Zn and In–Ga–Zn oxides read 0.45 to 0.75, and no oxide of Hf or Zr could be checked. Other temperatures are nearly unchecked, and the cold values can be much lower still, as Si₃N₄'s was at 100 K.", "at_300_k_w_per_m_k": 0.708, "along_x_y_and_z_at_300_k_w_per_m_k": [0.639, 0.746, 0.739], "by_temperature_w_per_m_k": {"100 K": 0.372, "150 K": 0.502, "200 K": 0.596, "250 K": 0.662, "300 K": 0.708, "400 K": 0.764, "500 K": 0.794, "600 K": 0.813}}, "dielectric_response": {"method": "Perturbation theory in r²SCAN+rVV10 by our DFT code, on a shifted 2×2×2 mesh, with the ions' part from the harmonic modes at Γ. One soft mode can dominate that part in a cell.", "known_error": "These weren't themselves checked against measurements. In 356 oxide cells both constants were a median 2% above those of a method in VASP, whose static constant erred by about 25% against measured oxides. That one was 1.6 to 1.8 times too high for five of nine films with much La or Zr, and only 0.4 to 0.6 of the four highest measured constants, those of Nb₂O₅, SrTa₂O₆, LaLuO₃ and a bismuth borate.", "electronic_dielectric_constant": 3.89, "static_dielectric_constant": 19.3, "mean_born_charges_e": {"Hf": 4.68, "O": -2.4, "Sc": 3.64, "Sr": 2.57}}, "run_times": ["r²SCAN+rVV10 relaxation, perturbation theory with a field and Allen–Feldman sums in our DFT code (102 atoms): 912 s on 16 vCPUs (AMD EPYC)."]}